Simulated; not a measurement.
{"formula": "Sr2Ni3AgSb4", "space_group": "P-4m2", "property": "orbital make-up of the electronic states", "method": {"name": "r²SCAN, with Löwdin's projections of the states", "program": "our DFT code", "known_error": "In our tests on 61 crystals, our DFT code and VASP agreed within 0.05 eV on a centre and 1 point on a share nine times in ten, but another choice of orbitals often changes a share by 10 to 60% of itself, and typically moves a centre by 0.1 eV, or by 0.3 for an early metal's d and 0.7 for a metal's p."}, "notes": ["Our DFT code projects the states on free atoms' orbitals, made orthogonal by Löwdin's method, and our own script averages over energy, so counts and shares are approximate.", "A shell's centre is the mean energy of the middle 80% of its filled states, over all its element's atoms, and its marks are the means around their 10% and 90% points. Its count includes its share of the bonds, so a formally empty shell has one too.", "Energies are from the Fermi level, and states are counted down to −12 eV, or −17 for Sb 5s and Sb 5p. A shell may have gaps between its marks, so its centre is a mean and needn't be a level. Weight in a distant band can pull a mark far out, and the centre too.", "Densities of states are of both spins, and are converged to about 5%, except beside narrow peaks and in dips. Those at the Fermi level are averaged over about 0.1 eV, so beside a steep edge they take in its tail.", "The rest of the states lies in shells that aren't named, such as most elements' outer s, or in no orbital, as between the atoms. Most metals' empty p shells aren't projected on, so their neighbours' counts and shares take in part of that weight.", "The empty d shell of Sr is projected on for the shares, and not for the counts.", "The d shell of Sr is wide enough to take in part of the neighbours' states, so its weight at the Fermi level can be too high.", "These states are calculated without spin–orbit coupling, which would split Sb 5p."], "structure": {"cell": {"a": 4.565, "c": 10.47}, "sites": [["Sr", "2g", 0, 0.5, 0.2486], ["Ni", "1a", 0, 0, 0], ["Ni", "2g", 0, 0.5, 0.6149], ["Ag", "1b", 0.5, 0.5, 0], ["Sb", "1c", 0.5, 0.5, 0.5], ["Sb", "1d", 0, 0, 0.5], ["Sb", "2g", 0, 0.5, 0.8578]], "relaxed_in": "r²SCAN", "starting_structure": "a calculated one from the Alexandria database"}, "values": {"filled_shells": {"Ni 3d": {"electrons_per_atom": 9.0, "centre_eV": -1.69, "lower_mark_eV": -3.1, "upper_mark_eV": -0.7}, "Ag 4d": {"electrons_per_atom": 9.8, "centre_eV": -5.38, "lower_mark_eV": -5.8, "upper_mark_eV": -3.9}, "Sb 5s": {"electrons_per_atom": 1.7, "centre_eV": -9.72, "lower_mark_eV": -11.3, "upper_mark_eV": -4.7}, "Sb 5p": {"electrons_per_atom": 4.0, "centre_eV": -3.29, "lower_mark_eV": -5.8, "upper_mark_eV": -0.8}}, "states_at_the_fermi_level_per_eV_per_atom": 0.45, "mean_states_per_eV_per_atom_in_ranges_from_the_fermi_level": {"−1.5 to 0 eV": 1.01, "−0.3 to 0 eV": 0.57, "0 to 0.3 eV": 0.39, "0 to 1.5 eV": 0.3}, "shares_at_the_fermi_level_percent": {"Ni 3d": 42, "Sb 5p": 35, "Sr 4d": 11, "Sb 5s": 4, "Ag 4d": 2, "the rest": 7}, "states_at_the_fermi_level_per_eV_per_atom_of_its_element": {"Sr 4d": 0.24, "Ni 3d": 0.63, "Ag 4d": 0.077, "Sb 5s": 0.04, "Sb 5p": 0.38}}, "ground_state": {"method": "r²SCAN", "program": "our DFT code", "energy_above_hull_meV_per_atom": 56, "magnetic_order": "none"}, "notes_on_the_results": {"notes": ["Within 1.5 eV of the Fermi level the density of states, per eV and atom and averaged over about 0.1 eV, is highest (1.62) at −1.15 eV. Within 1.5 eV of the Fermi level it is lowest (0.15) at +1.30 eV."]}, "run_times": {"this_property": ["Our DFT code, r²SCAN single point with density of states, 2 runs (10 atoms, 256 k-points, 1,575-point k-mesh for the density of states): 45 to 47 s each on 16 vCPUs (AMD EPYC).", "Of these, the runs added for the analysis of the shells (methods run: r²SCAN) used 12 vCPU-minutes.", "Of these, the runs added for the analysis of the Fermi level (methods run: r²SCAN) used 13 vCPU-minutes.", "A calculation may also rest on runs that weren't added for it."]}}